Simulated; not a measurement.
{"formula": "GdSiO3(OH)", "space_group": "P2_1/c", "property": "electric field gradients and quadrupole couplings", "method": {"name": "r²SCAN", "program": "dft", "known_error": "In our tests on 74 crystals, none a known magnet or with a U, 83 quadrupole couplings lay typically 10% from the measured ones, but small ones can be far off, and in four salts with nearly degenerate d orbitals Fe's Mössbauer splittings were mostly 1.6 to 3 times too large."}, "notes": ["The gradients are for atoms at rest. Vzz is the tensor's principal value of largest size. A coupling is the size of eQVzz/h, for the isotope's tabulated quadrupole moment Q (Stone, IAEA, INDC(NDS)-0833, 2021). A site's number counts its element's sites in the structure's order.", "Spin–orbit coupling is left out, which can move the gradients at and beside Gd. In our tests it moved some heavy elements' by next to nothing, and Bi's in Bi₂Se₃ by over half.", "The gradient at Gd is less sure than the known error says: in our tests on three metals, Gd's was 0.4 to 1.6 times the measured one.", "The gradients are those of the magnetic state, whose order, uneven filling of the orbitals or slight distortion can give a site a gradient or an asymmetry that the structure's symmetry forbids. Where it makes a site's atoms differ, the largest is given. An NQR line leaves out the hyperfine field of that order, which would split it.", "Our tests had no ²H. Where water or a CH₃, NH₃ or NH₄ group turns, a measured coupling is an average, and can be far smaller.", "The remaining notes are on the crystal's structure and ground state.", "The gap in r²SCAN is typically 20 to 30% too narrow, by our tests.", "r²SCAN can choose the wrong magnetic order, or give one to a crystal that really has none."], "caution": "Some of these results are doubtful; see the notes after them.", "structure": {"cell": {"a": 7.911, "b": 6.396, "c": 6.938, "beta": 113.55}, "sites": [["Gd", "4e", 0.2175, 0.1345, 0.1126], ["H", "4e", 0.452, 0.6801, 0.8735], ["Si", "4e", 0.2414, 0.6116, 0.1297], ["O", "4e", 0.0872, 0.7072, 0.5508], ["O", "4e", 0.2221, 0.0546, 0.7945], ["O", "4e", 0.2711, 0.0296, 0.4519], ["O", "4e", 0.4436, 0.7425, 0.2492]], "relaxed_in": "r²SCAN", "starting_structure": "a calculated one from the Open Quantum Materials Database"}, "values": {"sites": {"Gd": {"Vzz_1e21_V_per_m2": -18.4, "asymmetry": 0.9, "isotope": "155Gd", "quadrupole_coupling_size_MHz": 566, "highest_NQR_line_MHz": 319}, "H": {"Vzz_1e21_V_per_m2": 3.86, "asymmetry": 0.03, "isotope": "2H", "quadrupole_coupling_size_MHz": 0.267, "highest_NQR_line_MHz": 0.202}, "Si": {"Vzz_1e21_V_per_m2": 3.59, "asymmetry": 0.57}, "O1": {"Vzz_1e21_V_per_m2": 5.36, "asymmetry": 0.49, "Vzz_axis": "towards a neighbouring Si", "isotope": "17O", "quadrupole_coupling_size_MHz": 3.32, "highest_NQR_line_MHz": 0.955}, "O2": {"Vzz_1e21_V_per_m2": 4.52, "asymmetry": 0.49, "Vzz_axis": "towards a neighbouring Si", "isotope": "17O", "quadrupole_coupling_size_MHz": 2.8, "highest_NQR_line_MHz": 0.803}, "O3": {"Vzz_1e21_V_per_m2": 4.39, "asymmetry": 0.67, "Vzz_axis": "towards a neighbouring Si", "isotope": "17O", "quadrupole_coupling_size_MHz": 2.72, "highest_NQR_line_MHz": 0.76}, "O4": {"Vzz_1e21_V_per_m2": 11.4, "asymmetry": 0.56, "Vzz_axis": "towards a neighbouring H", "isotope": "17O", "quadrupole_coupling_size_MHz": 7.03, "highest_NQR_line_MHz": 2.0}}}, "ground_state": {"method": "r²SCAN", "program": "dft", "energy_above_hull_meV_per_atom": 22, "magnetic_order": "antiferromagnetic"}, "notes_on_the_results": {"notes": ["By Löwdin's projections, O1's p orbital along the axis of Vzz holds 1.61 electrons, and the two across it 1.74 each on average; O2's p orbital along the axis of Vzz holds 1.63 electrons, and the two across it 1.74 each on average; O4's p orbital along the axis of Vzz holds 1.49 electrons, and the two across it 1.80 each on average. These counts move charge from anions to cations, so they compare only between sites with like neighbours, and to about 0.03 electron. In our tests such counts followed large changes of a gradient, but not always those of about 10%.", "Where the asymmetry is near 1, Vzz's sign and axis say little."]}, "run_times": {"this_property": ["r²SCAN single point with electric field gradients (28 atoms, 120 k-points, spin-polarised): 86 s on 16 vCPUs (Intel Xeon).", "r²SCAN single point (28 atoms, 120 k-points, spin-polarised): 3.1 min on 16 vCPUs (Intel Xeon).", "Together these used 72 vCPU-minutes."]}}